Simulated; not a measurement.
{"formula": "FrK3Te2", "space_group": "Pmc2_1", "property": "relaxed structure and formation energy", "method": {"name": "r²SCAN+rVV10", "program": "dft", "known_error": "On compounds with a large volume per atom in our tests, it missed measured formation enthalpies by 0.06 eV per atom and volumes by 1.7% on average."}, "notes": ["A learned potential took the relaxation's first steps, and DFT finished it. No distortion of lower symmetry was looked for, except any that an order of spins or orbitals brings, so the crystal may be unstable against one.", "The values with spin–orbit coupling rest on a further run, with no atom moved. All the others leave it out.", "The hull is built from a list of measured and predicted phases of these elements, in the same method. Most of those were relaxed by a learned potential and then loosely by DFT, which in a few left the potential's cell as it was.", "A label such as K1 counts that element's sites, in the structure's order.", "The formation energy is relative to bcc Fr (a calculated form, as the solid has never been made), bcc K and trigonal Te.", "Our list of phases has no other structure of this formula, so none was compared.", "Nearly all the compounds of Fr from which the hull is built are copies of like elements' compounds, so a missing competing phase is likelier than usual.", "Francium has no stable isotope, so this crystal is radioactive.", "The gap in r²SCAN+rVV10 is typically 20 to 30% too narrow, by our tests.", "With spin–orbit coupling a gap in r²SCAN+rVV10 is usually too narrow, so it needn't be nearer the real one than the gap without."], "structure": {"cell": {"a": 5.566, "b": 10.37, "c": 8.977}, "sites": [["Fr", "2a", 0, 0.0588, 0], ["K", "2a", 0, 0.3286, 0.3714], ["K", "2b", 0.5, 0.1763, 0.6748], ["K", "2b", 0.5, 0.4334, 0.0426], ["Te", "2a", 0, 0.3625, 0.7558], ["Te", "2b", 0.5, 0.1537, 0.2834]], "relaxed_in": "r²SCAN+rVV10", "before_relaxation": {"source": "a guess, made by putting other elements into another crystal's structure, with its cell estimated from like compounds, by learned potentials and a fit to DFT's volumes", "space_group": "Pmc2_1", "cell": {"a": 5.499, "b": 10.614, "c": 9.147}, "sites": [["Fr", "2a", 0, 0.0693, 0], ["K", "2a", 0, 0.3246, 0.38], ["K", "2b", 0.5, 0.1793, 0.6738], ["K", "2b", 0.5, 0.4229, 0.0544], ["Te", "2a", 0, 0.3698, 0.7613], ["Te", "2b", 0.5, 0.1426, 0.2895]]}}, "values": {"formation_energy_eV_per_atom": -1.206, "energy_above_hull_meV_per_atom": 12, "band_gap_eV": 2.36, "gap_is_direct": true, "least_direct_gap_eV": 2.36, "density_g_per_cm3": 3.82, "volume_Å3_per_atom": 43.18, "magnetic_order": "none", "formation_energy_with_spin_orbit_eV_per_atom": -1.204, "band_gap_with_spin_orbit_eV": 2.15, "least_direct_gap_with_spin_orbit_eV": 2.15, "dimensions_of_bonding": 3, "is_polar": true, "nearest_neighbours_Å": {"K–Te": 3.37, "Fr–Te": 3.84}, "neighbours": {"Fr": "5 Te (1 at 3.84, 2 at 3.90 and 2 at 4.05 Å) and 2 K at 4.02 Å", "K1": "4 Te (1 at 3.37, 2 at 3.41 and 1 at 3.47 Å) [KTe₄ tetrahedron, angles 102 to 116°]", "K2": "4 Te (2 at 3.46, 1 at 3.52 and 1 at 3.56 Å) [KTe₄ tetrahedron, angles 102 to 119°]", "K3": "5 Te (1 at 3.62, 2 at 3.86 and 2 at 3.99 Å) [KTe₅ square pyramid]", "Te1": "8 K at 3.37 to 3.99 Å and 1 Fr at 3.84 Å", "Te2": "5 K at 3.41 to 3.62 Å and 4 Fr (2 at 3.90 and 2 at 4.05 Å)"}, "lowest_mixture_of_other_formulas": [{"formula": "K2Te", "space_group": "Fm-3m", "share_of_atoms": 0.5, "formation_energy_eV_per_atom": -1.205, "structure_is_from": "the Materials Project"}, {"formula": "FrKTe", "space_group": "Pnma", "share_of_atoms": 0.5, "formation_energy_eV_per_atom": -1.231, "structure_is_by_analogy": true}], "energy_above_that_mixture_meV_per_atom": 12}, "notes_on_the_results": {"notes": ["The relaxed crystal is itself among the listed phases, one built by analogy with a form of CsK₃Te₂.", "No moments survive from a start with parallel spins.", "The band gap is direct, at Γ."]}, "run_times": {"relaxation_and_ground_state": ["The learned potential PET-MAD, first guess at the structure, which DFT may not use (12 atoms): 9 s on 4 vCPUs (AMD EPYC).", "r²SCAN+rVV10 single point, 2 runs (12 atoms): 48 s (12 k-points) and 2.0 min (24 k-points, spin-polarised) on 4 vCPUs (Intel Xeon).", "r²SCAN+rVV10 relaxation, 2 runs (12 atoms): 1.9 min (90 k-points, 2 steps) and 2.4 min (24 k-points, 10 steps) on 16 vCPUs.", "r²SCAN+rVV10 single point with band energies (12 atoms, 24 k-points, bands at 58 k-points): 39 s on 16 vCPUs (Intel Xeon).", "r²SCAN+rVV10 single point with band energies (12 atoms, 24 k-points, bands at 8 k-points): 76 s on 4 vCPUs (Intel Xeon).", "r²SCAN+rVV10+SOC single point with band energies, 2 runs (12 atoms, 12 k-points): 51 s (bands at 12 k-points) and 13 min (with a search for the band edges over many further k-points) on 16 vCPUs.", "Together these used 5.3 vCPU-hours."]}}